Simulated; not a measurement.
{"formula": "C18H22I2N2O7", "space_group": "C2", "property": "spin–orbit splittings at the band edges", "method": {"name": "r²SCAN with spin–orbit coupling", "program": "dft", "known_error": "In our tests on 11 semiconductors with no atom heavier than tellurium, r²SCAN's split-off energies were typically 5% under the measured ones (in Carrier and Wei, arXiv:cond-mat/0403409), while its gaps are usually too narrow, and its spin splittings have had only one test against measurement (Sakano et al., arXiv:1205.3005)."}, "notes": ["The bands, and so the gap, were made self-consistent with spin–orbit coupling, with no atom moved.", "Coordinates of k are in the reciprocal axes of the conventional cell.", "The remaining notes are on the crystal's structure and ground state.", "In a crystal of molecules, the gap in r²SCAN+rVV10 was typically 35 to 45% narrower than by G₀W₀ in our tests."], "structure": {"cell": {"a": 18.594, "b": 5.871, "c": 9.484, "beta": 91.02}, "sites": [["C", "4c", 0.0733, 0, 0.237], ["C", "4c", 0.094, 0.2197, 0.4616], ["C", "4c", 0.1115, 0.0339, 0.3768], ["C", "4c", 0.1197, 0.0461, 0.1076], ["C", "4c", 0.1254, 0.2455, 0.5946], ["C", "4c", 0.1562, 0.2779, 0.1196], ["C", "4c", 0.1628, 0.8792, 0.4278], ["C", "4c", 0.1778, 0.093, 0.6437], ["C", "4c", 0.197, 0.911, 0.5574], ["H", "4c", 0.0272, 0.1146, 0.2292], ["H", "4c", 0.0348, 0.5656, 0.0449], ["H", "4c", 0.0524, 0.8265, 0.2287], ["H", "4c", 0.0541, 0.3411, 0.4242], ["H", "4c", 0.0856, 0.0406, 0.0126], ["H", "4c", 0.1537, 0.7019, 0.1046], ["H", "4c", 0.1748, 0.7262, 0.3684], ["H", "4c", 0.2017, 0.8737, -0.0011], ["H", "4c", 0.2155, 0.8861, 0.1682], ["H", "4c", 0.2365, 0.7889, 0.5958], ["H", "4c", 0.2373, -0.0124, 0.8015], ["O", "2a", 0, 0.6677, 0], ["O", "4c", 0.1163, 0.4489, 0.1272], ["O", "4c", 0.2071, 0.1229, 0.7737], ["O", "4c", 0.224, 0.2782, 0.127], ["N", "4c", 0.1756, 0.8669, 0.0933], ["I", "4c", 0.0873, 0.4924, 0.7349]], "relaxed_in": "r²SCAN+rVV10", "starting_structure": "a measured one from the Crystallography Open Database"}, "values": {"r²SCAN_gap_without_the_coupling_eV": 3.87, "r²SCAN_gap_with_the_coupling_eV": 3.84, "valence_top_at": "near k = (0.38, 0.46, −0.08)", "conduction_bottom_at": "near k = (0.17, 0, 0)", "valence_spin_splitting_meV": 11, "valence_spin_splitting_coefficient_α_eV_Å": 0.08, "conduction_spin_splitting_meV": 7, "conduction_spin_splitting_coefficient_α_eV_Å": 0.08}, "ground_state": {"method": "r²SCAN+rVV10", "program": "dft", "energy_above_hull_meV_per_atom": 198, "magnetic_order": "none"}, "notes_on_the_results": {"notes": ["Without the coupling, the conduction edge at Γ has three levels within 272 meV. With it, the second pair of levels there lies 167 meV higher than the first, and the third 276 meV higher. The closest fit to one threefold level has a split-off energy of 46 meV. That doesn't count as a value, since unrelated levels can fit so small an energy by chance.", "Without the coupling, the valence edge isn't a threefold level that lies clear of the other bands, so it gets no split-off energy.", "Spins at the valence edge: the band's two branches lie 11 meV apart. The edge lies 0.083 Å⁻¹ from the zone-boundary point k = (0.5, 0.5, 0), where time reversal makes them meet, and 1.3 meV higher than the band there. Near that point they part by 2αk, with a linear coefficient α of 0.08 eV Å roughly along [0 1 1] and next to nothing across it. The spins keep mostly to one axis, roughly along [0 2 −1]. Their component along it makes up 97% of their squared length, with each direction of k weighted by its splitting squared. The points that are equivalent to it, or nearly, have other axes, and over them all the share is 59%. Rashba's pattern makes up 47% of the spins' squared length, with the same weights.", "Spins at the conduction edge: the band's two branches lie 6.9 meV apart. The edge lies 0.056 Å⁻¹ from Γ, where time reversal makes them meet, and under 1 meV lower than the band there. Near Γ they part by 2αk, with a linear coefficient α of 0.08 eV Å along [2 0 −3], under 0.05 roughly along [1 0 2], and next to nothing at right angles to both. The spins mix Rashba's pattern with Dresselhaus's. Their component along any one axis makes up at most 86% of their squared length, with each direction of k weighted by its splitting squared. Rashba's pattern makes up 18% of the spins' squared length, with the same weights."]}, "run_times": {"this_property": ["r²SCAN single point, 2 runs (51 atoms): 7 s (24 k-points) and 19 s (80 k-points) on 16 vCPUs (AMD EPYC).", "r²SCAN single point with band energies, 3 runs (51 atoms, 24 k-points): from 13 s (bands at 15 k-points) to 26 s (bands at 57 k-points) on 16 vCPUs (AMD EPYC), summing to 62 s.", "r²SCAN+SOC single point with band energies (51 atoms, 24 k-points, with a search for the band edges over many further k-points): 69 s on 16 vCPUs (AMD EPYC).", "Together these used 42 vCPU-minutes."]}}